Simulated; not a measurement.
{"formula": "RhTi2S4", "space_group": "C2/m", "property": "relaxed structure and formation energy", "method": {"name": "r²SCAN", "program": "dft", "known_error": "On compounds other than oxides and halides in our tests, it missed measured formation enthalpies by 0.06 eV per atom and volumes by 1.6% on average. Its competing phases and elements may have used any of our builds. Put on one zero, their energies agreed within 0.13 meV per atom in nine of ten, but about one magnetic run in fifty ended in another state."}, "notes": ["A learned potential took the relaxation's first steps, and DFT finished it. No distortion of lower symmetry was looked for, except any that an order of spins or orbitals brings, so the crystal may be unstable against one.", "The hull is built from a list of measured and predicted phases of these elements, in the same method. Most of those were relaxed by a learned potential and then loosely by DFT, which in a few left the potential's cell as it was.", "In our tests the cohesive energies of 22 transition metals missed by 0.4 eV per atom on average, and a compound carries its elements' errors in proportion.", "The states at the Fermi level are averaged over about 0.1 eV.", "A label such as S1 counts that element's sites, in the structure's order.", "The formation energy is relative to fcc Rh, ω-Ti (lower in r²SCAN than its usual form) and orthorhombic S₈.", "Our list of phases has no other structure of this formula, so none was compared."], "structure": {"cell": {"a": 12.796, "b": 3.426, "c": 5.895, "beta": 116.49}, "sites": [["Rh", "2a", 0, 0, 0], ["Ti", "4i", 0.2575, 0, 0.2672], ["S", "4i", 0.1203, 0, 0.4526], ["S", "4i", 0.3726, 0, 0.0339]], "relaxed_in": "r²SCAN", "before_relaxation": {"source": "a calculated one from the Alexandria database", "space_group": "C2/m", "cell": {"a": 12.869, "b": 3.428, "c": 5.887, "beta": 116.2}, "sites": [["Rh", "2a", 0, 0, 0], ["Ti", "4i", 0.2563, 0, 0.2669], ["S", "4i", 0.12, 0, 0.4546], ["S", "4i", 0.3726, 0, 0.035]]}}, "values": {"formation_energy_eV_per_atom": -1.327, "energy_above_hull_meV_per_atom": 13, "cohesive_energy_eV_per_atom": 5.13, "band_gap_eV": 0.0, "states_at_fermi_level_per_eV_per_atom": 0.53, "unenhanced_sommerfeld_coefficient_mJ_per_K2_per_mol_of_atoms": 1.25, "density_g_per_cm3": 4.69, "volume_Å3_per_atom": 16.52, "magnetic_order": "none", "dimensions_of_bonding": 3, "is_polar": false, "nearest_neighbours_Å": {"Rh–S": 2.41, "Ti–S": 2.41}, "neighbours": {"Rh": "6 S (2 at 2.41 and 4 at 2.43 Å) and 2 Ti at 2.95 Å [RhS₆ octahedron]", "Ti": "6 S at 2.41 to 2.49 Å and 1 Rh at 2.95 Å [TiS₆ octahedron, angles 86 to 94°]", "S1": "3 Ti (2 at 2.41 and 1 at 2.45 Å) and 1 Rh at 2.41 Å", "S2": "3 Ti (1 at 2.42 and 2 at 2.49 Å) and 2 Rh at 2.43 Å"}, "shortest_distances_of_other_pairs_Å": {"Ti–Ti": 3.31, "Rh–Rh": 3.43}, "lowest_mixture_of_other_formulas": [{"formula": "RhTi3S6", "space_group": "R-3", "share_of_atoms": 0.92, "formation_energy_eV_per_atom": -1.404, "structure_is_from": "Alexandria"}, {"formula": "Rh17S15", "space_group": "Pm-3m", "share_of_atoms": 0.041, "formation_energy_eV_per_atom": -0.553, "structure_is_from": "the Materials Project"}, {"formula": "TiRh3", "space_group": "Pm-3m", "share_of_atoms": 0.039, "formation_energy_eV_per_atom": -0.671, "structure_is_from": "the Materials Project"}], "energy_above_that_mixture_meV_per_atom": 13}, "notes_on_the_results": {"notes": ["Through its 6 S, Rh shares faces with 2 Ti, edges with 2 Rh, and corners with 12 Ti. Through its 6 S, Ti shares a face with 1 Rh, edges with 6 Ti, and corners with 6 Rh.", "The relaxed crystal is itself among the listed phases, one built by analogy with a form of CoTi₂S₄.", "No lower state came from starting with parallel or opposed spins. The first, coarse run had moments, which died in the relaxation."]}, "run_times": {"relaxation_and_ground_state": ["The learned potential PET-MAD, first guess at the structure, which DFT may not use (7 atoms): 11 s on 4 vCPUs (Intel Xeon).", "r²SCAN single point, 6 runs (7 atoms): from 8 s (360 k-points, light settings) to 22 s (288 k-points, spin-polarised, light settings) on 4 vCPUs (AMD EPYC), summing to 87 s.", "r²SCAN single point, 5 runs: from 9 s (14 atoms, 180 k-points, spin-polarised, light settings) to 18 s (14 atoms, 144 k-points, spin-polarised, light settings) on 16 vCPUs (AMD EPYC), summing to 59 s.", "r²SCAN relaxation, 2 runs (7 atoms, 384 k-points, spin-polarised, 6 steps): 12 to 13 s each on 16 vCPUs (AMD EPYC).", "r²SCAN single point with band energies (7 atoms, 384 k-points, bands at 497 k-points): 10 s on 16 vCPUs (AMD EPYC).", "Together these used 32 vCPU-minutes."]}}